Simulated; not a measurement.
{"formula": "MgPd12Bi3", "space_group": "P4/mmm", "property": "Bader charges", "method": {"name": "r²SCAN, with Bader's analysis of the density", "program": "our DFT code", "known_error": "In our tests on over 100 crystals, our DFT code's and VASP's mean charges of an element differed by 0.01 e in the median, and by about 0.3 e at most, in perchlorates, where our DFT code's match a calculation with all the electrons."}, "notes": ["Sites are numbered by element in the order of the structure's list, and are given only where an element's atoms differ by 0.05 e or more.", "A Bader charge is not an oxidation state: in a salt it's usually smaller, and in an alloy it also counts how the atoms share the space.", "Our own script averages the atoms' charges, and gives any maximum of the density on a bond between two like atoms of a non-metal or metalloid to those atoms.", "Electrons between the atoms, as in an electride, count as an atom's unless the density has a maximum there.", "The values leave out spin–orbit coupling."], "values": {"mean_charges_e": {"Mg": 1.6, "Pd": -0.31, "Bi": 0.7}, "charges_of_unlike_sites_e": {"Pd1": -0.5, "Pd2": -0.23, "Pd3": -0.23, "Pd4": -0.42, "Pd5": -0.21}, "mean_basin_volumes_Å3": {"Mg": 5.6, "Pd": 17.2, "Bi": 18.5}}, "structure": {"cell": {"a": 4.067, "c": 16.167}, "sites": [["Mg", "1a", 0, 0, 0], ["Pd", "1c", 0.5, 0.5, 0], ["Pd", "1d", 0.5, 0.5, 0.5], ["Pd", "2h", 0.5, 0.5, 0.25], ["Pd", "4i", 0, 0.5, 0.1178], ["Pd", "4i", 0, 0.5, 0.373], ["Bi", "1b", 0, 0, 0.5], ["Bi", "2g", 0, 0, 0.2379]], "relaxed_in": "r²SCAN", "starting_structure": "a calculated one from the Alexandria database"}, "ground_state": {"method": "r²SCAN", "program": "our DFT code", "energy_above_hull_meV_per_atom": 3, "magnetic_order": "none"}, "run_times": {"this_property": ["Our DFT code, r²SCAN single point with Bader charges (16 atoms, 768 k-points): 23 s on 16 vCPUs (AMD EPYC)."]}}